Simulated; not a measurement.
{"formula": "Pd15Cu4Au", "space_group": "P4/mmm", "property": "Mössbauer parameters", "of": {"nucleus": "197Au"}, "method": {"name": "r²SCAN", "program": "dft", "known_error": "In our tests on ten salts, and no alloy, its splittings missed the measured ones by 0.4 mm/s on average, and by as much where they were small."}, "notes": ["The parameters are for atoms at rest. They are calculated with harder PAW data than usual. Velocities are for the γ ray of 77.3 keV. The splitting has the sign of eQVzz, for the ground level's tabulated quadrupole moment Q of +547 mb (Stone, IAEA, INDC(NDS)-0833, 2021).", "Spin–orbit coupling is left out, which can move the gradients at and beside Au. In our tests it moved some heavy elements' by next to nothing, and Bi's in Bi₂Se₃ by over half."], "structure": {"cell": {"a": 3.871, "c": 19.24}, "sites": [["Pd", "1a", 0, 0, 0], ["Pd", "2e", 0, 0.5, 0.5], ["Pd", "2g", 0, 0, 0.2053], ["Pd", "2g", 0, 0, 0.4015], ["Pd", "4i", 0, 0.5, 0.1068], ["Pd", "4i", 0, 0.5, 0.3033], ["Cu", "2h", 0.5, 0.5, 0.2048], ["Cu", "2h", 0.5, 0.5, 0.4017], ["Au", "1c", 0.5, 0.5, 0]], "relaxed_in": "r²SCAN", "starting_structure": "a calculated one from the Alexandria database"}, "values": {"sites": {"Au": {"isomer_shift_mm_per_s": null}}}, "ground_state": {"method": "r²SCAN", "program": "dft", "energy_above_hull_meV_per_atom": 1, "magnetic_order": "none"}, "notes_on_the_results": {"notes": ["At Au the isomer shift comes out as +1.17 mm/s.", "At Au the calculation gives a quadrupole splitting of +0.02 mm/s, from Vzz = +0.20 along c and η = 0 (a coarser mesh of k-points changes it by 0.05 mm/s), with Vzz in 10²¹ V/m². The mesh changes the quadrupole splitting by more than its size, so it isn't given as a value.", "By Löwdin's projections, Au's d orbitals hold 9.71 electrons, and dxy + dx²−y² − (dxz + dyz)/2 − dz² is −0.01, with z along the axis of Vzz. These counts move charge from anions to cations, so they compare only between sites with like neighbours, and to about 0.03 electron. A positive imbalance makes Vzz more positive, but uneven p orbitals, which aren't counted, often outweigh it.", "The isomer shift is against a source in Pt, from the density at the nucleus by a straight line that is fitted to the measured shifts of 12 sites. It misses those by nearly a fifth of their range, so the shift isn't given as a value."]}, "run_times": {"this_property": ["r²SCAN single point with electric field gradients, 2 runs (20 atoms, 800 eV cutoff): 60 s (324 k-points) and 2.4 min (676 k-points) on 16 vCPUs (Intel Xeon).", "r²SCAN single point (20 atoms, 864 k-points): 80 s on 16 vCPUs (Intel Xeon).", "Together these used 76 vCPU-minutes."]}}